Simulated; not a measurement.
{"formula": "HfCuSi", "space_group": "Pnma", "property": "Bader charges", "method": {"name": "r²SCAN, with Bader's analysis of the density", "program": "our DFT code", "known_error": "In our tests on over 100 crystals, our DFT code's and VASP's mean charges of an element differed by 0.01 e in the median, and by about 0.3 e at most, in perchlorates, where our DFT code's match a calculation with all the electrons."}, "notes": ["A Bader charge is not an oxidation state: in a salt it's usually smaller, and in an alloy it also counts how the atoms share the space.", "Our own script averages the atoms' charges, and gives any maximum of the density on a bond between two like atoms of a non-metal or metalloid to those atoms.", "Electrons between the atoms, as in an electride, count as an atom's unless the density has a maximum there.", "The values leave out spin–orbit coupling."], "values": {"mean_charges_e": {"Hf": 1.52, "Cu": -0.56, "Si": -0.96}, "mean_basin_volumes_Å3": {"Hf": 13.9, "Cu": 13.6, "Si": 17.4}}, "structure": {"cell": {"a": 6.418, "b": 3.881, "c": 7.216}, "sites": [["Hf", "4c", 0.0096, 0.25, 0.1927], ["Cu", "4c", 0.1697, 0.25, 0.5769], ["Si", "4c", 0.2796, 0.25, 0.8987]], "relaxed_in": "r²SCAN", "starting_structure": "a calculated one from the Materials Project"}, "ground_state": {"method": "r²SCAN", "program": "our DFT code", "energy_above_hull_meV_per_atom": 0, "magnetic_order": "none"}, "run_times": {"this_property": ["Our DFT code, r²SCAN single point with Bader charges (12 atoms, 500 k-points): 63 s on 4 vCPUs (AMD EPYC)."]}}